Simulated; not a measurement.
{"material": "amorphous SiO₂/largely crystalline HfO₂ with an oxide layer of 75% Mo and 25% La", "family": "dipole layers between amorphous silica and largely crystalline hafnia", "design": {"dopant": "Mo", "codopant": "La", "share": 25}, "added_cations_1e14_per_cm2": {"La": 1.81, "Mo": 5.44}, "method": "Learned potentials made this structure. NEP89 quenched the two films, and PET-MAD relaxed them, and then, with every mass set to 25 u, melted the middle of the stack at 5000 K, held it at 3200 K for 4.5 ps, cooled it to 1400 K in 9 ps and then to 100 K, and relaxed it. r²SCAN at 500 eV (PAW, Γ point, dipole correction) then relaxed it for up to 12 steps, towards 0.12 eV/Å. Atoms tagged 0 stayed where the potentials put them, and those tagged 2 moved as one body. The undoped stacks' and crystalline oxides' values were calculated beforehand in the DFT code, with the same PAW files. A threshold shift is the vacuum step of a blank, which is the same stack with a layer of HfO₂, less this stack's.", "check_against_measurements": "This method missed its check: for six elements, differences between mean shifts were 0.32 V off, where 0.25 was allowed and predicting no change gives 0.44. That supports a large change's direction, and not its size. The other quantities are unchecked. No measured shift was compared for Mo.", "limits": "There is no silicon channel, gate metal or fixed charge, and the layer was put at the interface by hand. The potentials have no explicit long-range electrostatics. PET-MAD's energies favour large dipoles more than r²SCAN's do, so it probably exaggerates differences between layers. The slab's free faces can set its gap. The melt's height is fixed by an assumed volume for each oxide, which the added thickness mostly repeats.", "note": "This is one small glass. Its step scatters from glass to glass by 0.6 to 1.2 V, depending on the layer, so only the mean of many is a prediction. A state's shares are as the DFT code divides it among the atoms, and another division would give other shares.", "zero_of_the_shifts": "The blank only adds HfO₂ to HfO₂, which should shift nothing, yet its vacuum step lies 0.26 ± 0.05 V from that of the stack with no layer, for an unknown cause. So the zero of these shifts is unsure by about that much, and those from the blank were mostly more negative than the measured ones.", "threshold_shift_of_all_cells_V": {"mean": -0.326, "standard_error": 0.084, "cells": 125, "mean_from_the_stack_with_no_layer": -0.053}, "r2SCAN": {"vacuum_step_hafnia_less_silica_eV": -1.901, "slab_gap_eV": 1.636, "highest_filled_state_shares": {"Si": 0.03, "O": 0.95, "Hf": 0.0, "La": 0.01, "Mo": 0.01}, "lowest_empty_state_shares": {"Si": 0.01, "O": 0.37, "Hf": 0.03, "La": 0.0, "Mo": 0.59}, "threshold_shift_V": -0.012, "largest_force_left_eV_per_angstrom": 0.101, "dopants": {"La": {"effective_coordination_number": 5.56, "oxygen_bond_angstrom": 2.36, "share_of_its_oxygens_on_Si": 0.23, "share_of_its_oxygens_on_Hf": 0.54}, "Mo": {"effective_coordination_number": 3.95, "oxygen_bond_angstrom": 1.781, "share_of_its_oxygens_on_Si": 0.27, "share_of_its_oxygens_on_Hf": 0.46}}, "Si_O_Si_bridges": 42, "oxygens_on_one_Si": 12, "O_O_bonds": 0}, "structure_from_the_learned_potentials": {"cell_angstrom": [10.5, 10.5, 31.0], "elements": "Si Si O O O O Si Si O Si Si Si O O Si O O O O O Si Si Si O Si Si O O Si Si O Si O O O O O Si Si O O O O O O O O O O O Si O Si O O O Si O O O Si O O O O O O O O Si Si O O O O O O O O Hf Hf O Hf Hf O O Hf O O Hf Hf O O O Hf O O O O O O O Hf O O Hf Hf Hf Hf O O Hf Hf O O O Hf Hf O O O O O O Hf O O Hf Hf O O O O Hf O O Hf O O O Hf O Hf O O La Mo O O Mo Mo O La O O O Mo O O O O O O O O Mo Mo O O O O O O", "tags": "01010001011101111101010101100000111011110001101110110101101000011001101012222211222222211221121212121111111222211221222111212212121221111122111111111111111111111111111111111", "positions_angstrom": [[0.085, 1.847, 6.541], [1.064, 8.266, 9.642], [5.733, 1.923, 9.204], [2.57, 1.151, 11.685], [9.48, 2.924, 5.91], [9.494, 8.159, 6.481], [8.336, 3.964, 6.537], [2.306, 10.076, 11.994], [6.788, 7.422, 6.251], [2.838, 2.767, 11.534], [6.864, 0.852, 9.583], [5.229, 4.186, 13.036], [6.843, 3.628, 5.962], [3.74, 9.274, 12.026], [6.434, 9.062, 9.981], [8.814, 6.261, 15.463], [7.636, 8.207, 10.76], [1.268, 8.333, 15.8], [8.656, 5.58, 6.433], [7.505, 6.125, 13.108], [0.212, 9.227, 6.832], [10.345, 3.269, 11.871], [4.4, 2.756, 8.809], [9.913, 0.732, 15.189], [8.275, 7.118, 6.913], [8.646, 7.121, 10.027], [1.503, 9.291, 10.809], [4.267, 8.167, 5.47], [3.259, 9.254, 6.22], [3.869, 7.798, 8.588], [1.657, 8.867, 6.109], [5.261, 3.991, 6.223], [5.968, 1.483, 15.922], [8.274, 5.662, 10.587], [10.05, 9.511, 17.909], [4.216, 2.88, 5.598], [3.953, 3.343, 12.545], [6.18, 0.929, 17.411], [7.862, 5.038, 12.047], [3.465, 3.135, 10.07], [1.594, 2.156, 5.992], [10.28, 0.24, 6.345], [2.362, 7.375, 9.016], [5.088, 8.21, 9.653], [4.421, 6.55, 11.478], [8.092, 7.309, 8.533], [8.306, 1.573, 9.612], [3.344, 9.1, 18.224], [9.208, 4.222, 12.527], [3.715, 9.208, 7.791], [6.844, 2.594, 15.112], [8.747, 10.207, 12.987], [5.203, 6.975, 6.149], [6.319, 10.46, 10.878], [8.313, 3.641, 8.118], [5.677, 7.316, 18.862], [9.18, 1.045, 13.645], [0.012, 2.103, 8.143], [10.265, 7.376, 10.128], [4.516, 6.73, 7.589], [3.172, 1.799, 6.269], [5.078, 5.465, 5.523], [3.427, 1.845, 7.88], [6.432, 4.188, 11.928], [10.018, 3.363, 10.289], [3.462, 0.288, 5.713], [4.916, 3.97, 7.836], [7.915, 1.952, 14.116], [6.939, 9.958, 8.667], [9.313, 2.744, 9.011], [1.326, 8.303, 14.171], [0.502, 9.185, 8.451], [10.251, 1.835, 17.903], [4.436, 4.283, 23.717], [1.96, 2.528, 25.475], [4.769, 6.032, 25.529], [10.018, 2.525, 25.53], [1.96, 6.03, 25.476], [0.314, 6.444, 18.161], [9.514, 5.863, 19.878], [3.326, 9.529, 24.002], [7.208, 9.531, 25.474], [5.914, 7.778, 25.104], [0.662, 4.275, 25.105], [4.436, 0.78, 23.718], [1.908, 7.78, 23.516], [0.661, 7.776, 25.103], [3.055, 9.69, 21.912], [1.802, 0.149, 17.049], [0.664, 0.776, 25.105], [8.577, 9.528, 24.002], [0.523, 9.549, 21.81], [2.931, 4.233, 19.765], [9.688, 0.777, 23.717], [4.364, 2.622, 19.986], [7.159, 7.776, 23.517], [0.393, 4.109, 19.556], [1.96, 9.528, 25.475], [8.492, 0.721, 19.951], [7.21, 6.031, 25.476], [2.413, 5.296, 16.067], [1.132, 8.55, 19.656], [6.911, 4.231, 21.33], [5.492, 4.284, 19.704], [5.794, 2.344, 21.371], [1.635, 4.846, 17.937], [1.616, 4.331, 21.388], [3.325, 6.032, 24.002], [5.911, 0.779, 25.104], [4.768, 9.529, 25.529], [7.206, 2.528, 25.474], [1.545, 8.005, 17.742], [9.796, 9.527, 20.247], [10.019, 6.026, 25.527], [1.908, 4.279, 23.519], [5.675, 5.854, 21.532], [8.575, 2.526, 24.003], [8.576, 6.027, 24.002], [4.766, 2.532, 25.53], [2.865, 1.204, 19.584], [3.107, 2.543, 21.812], [8.269, 9.605, 21.872], [9.686, 4.275, 23.718], [8.31, 2.447, 21.856], [3.326, 2.531, 24.002], [7.158, 0.778, 23.518], [0.514, 2.581, 21.62], [5.911, 4.28, 25.106], [9.626, 2.459, 20.15], [7.156, 4.28, 23.519], [8.338, 5.82, 21.713], [1.909, 0.781, 23.517], [9.687, 7.778, 23.715], [2.003, 7.952, 21.39], [0.534, 0.754, 19.863], [3.026, 5.96, 21.774], [7.106, 0.774, 21.4], [5.109, 4.949, 16.699], [4.437, 7.781, 23.715], [10.018, 9.526, 25.529], [1.851, 0.786, 21.459], [4.315, 7.459, 16.123], [4.234, 5.892, 20.025], [3.917, 7.927, 20.433], [5.728, 8.145, 13.475], [6.878, 7.734, 21.255], [9.172, 10.489, 16.694], [1.642, 9.781, 13.448], [0.029, 7.693, 13.524], [4.906, 8.905, 18.963], [8.789, 4.991, 16.594], [2.836, 6.448, 18.444], [8.303, 8.094, 13.677], [0.608, 6.146, 21.164], [5.468, 1.744, 18.561], [5.779, 9.892, 20.327], [4.101, 5.834, 15.661], [10.41, 4.301, 16.739], [2.698, 7.398, 13.806], [10.192, 1.882, 12.703], [4.663, 5.576, 13.81], [8.216, 9.29, 15.956], [8.857, 7.785, 19.91], [2.289, 2.868, 17.547], [7.658, 3.588, 16.128], [1.502, 1.392, 18.154], [4.24, 7.646, 12.759], [5.818, 9.853, 17.617], [1.453, 3.553, 11.886], [8.368, 4.042, 19.904], [8.247, 5.737, 18.081], [7.849, 0.968, 17.465], [5.75, 3.413, 14.334]]}, "structure_after_r2SCAN": {"cell_angstrom": [10.5, 10.5, 31.0], "elements": "Si Si O O O O Si Si O Si Si Si O O Si O O O O O Si Si Si O Si Si O O Si Si O Si O O O O O Si Si O O O O O O O O O O O Si O Si O O O Si O O O Si O O O O O O O O Si Si O O O O O O O O Hf Hf O Hf Hf O O Hf O O Hf Hf O O O Hf O O O O O O O Hf O O Hf Hf Hf Hf O O Hf Hf O O O Hf Hf O O O O O O Hf O O Hf Hf O O O O Hf O O Hf O O O Hf O Hf O O La Mo O O Mo Mo O La O O O Mo O O O O O O O O Mo Mo O O O O O O", "tags": "01010001011101111101010101100000111011110001101110110101101000011001101012222211222222211221121212121111111222211221222111212212121221111122111111111111111111111111111111111", "positions_angstrom": [[0.085, 1.847, 6.541], [1.08, 8.286, 9.645], [5.733, 1.923, 9.204], [2.696, 1.145, 11.66], [9.48, 2.924, 5.91], [9.494, 8.159, 6.481], [8.336, 3.964, 6.537], [2.403, 10.077, 11.967], [6.788, 7.422, 6.251], [2.964, 2.762, 11.561], [6.867, 0.858, 9.576], [5.39, 4.126, 13.083], [6.843, 3.628, 5.962], [3.801, 9.218, 11.943], [6.446, 9.071, 9.975], [9.081, 6.45, 15.638], [7.659, 8.238, 10.75], [1.655, 8.546, 15.904], [8.656, 5.58, 6.433], [7.774, 6.1, 13.26], [0.212, 9.227, 6.832], [10.471, 3.254, 11.849], [4.4, 2.756, 8.809], [10.338, 0.855, 15.237], [8.275, 7.118, 6.913], [8.663, 7.148, 10.029], [1.525, 9.314, 10.818], [4.267, 8.167, 5.47], [3.259, 9.254, 6.22], [3.869, 7.798, 8.588], [1.657, 8.867, 6.109], [5.261, 3.991, 6.223], [6.344, 1.691, 16.185], [8.343, 5.703, 10.648], [10.638, 9.692, 18.032], [4.216, 2.88, 5.598], [4.118, 3.271, 12.582], [6.754, 1.104, 17.612], [8.023, 5.06, 12.118], [3.528, 3.17, 10.092], [1.594, 2.156, 5.992], [10.28, 0.24, 6.345], [2.362, 7.375, 9.016], [5.1, 8.204, 9.659], [4.328, 6.423, 11.43], [8.092, 7.309, 8.533], [8.309, 1.581, 9.621], [3.895, 9.221, 18.249], [9.378, 4.228, 12.53], [3.715, 9.208, 7.791], [7.132, 2.792, 15.28], [8.792, 10.306, 13.294], [5.203, 6.975, 6.149], [6.329, 10.467, 10.874], [8.313, 3.641, 8.118], [6.189, 7.475, 18.956], [9.409, 1.145, 13.794], [0.012, 2.103, 8.143], [10.282, 7.406, 10.143], [4.516, 6.73, 7.589], [3.172, 1.799, 6.269], [5.078, 5.465, 5.523], [3.427, 1.845, 7.88], [6.591, 4.217, 11.992], [10.075, 3.334, 10.283], [3.462, 0.288, 5.713], [4.916, 3.97, 7.836], [8.299, 2.173, 14.384], [6.941, 9.967, 8.659], [9.313, 2.744, 9.011], [1.546, 8.412, 14.28], [0.502, 9.185, 8.451], [10.813, 2.014, 18.004], [5.003, 4.492, 23.827], [2.526, 2.737, 25.584], [5.335, 6.242, 25.638], [10.585, 2.734, 25.639], [2.526, 6.239, 25.585], [0.804, 6.671, 18.329], [10.052, 6.066, 19.988], [3.892, 9.738, 24.111], [7.775, 9.74, 25.583], [6.48, 7.988, 25.213], [1.229, 4.484, 25.214], [5.003, 0.99, 23.828], [2.475, 7.989, 23.626], [1.228, 7.985, 25.213], [3.62, 9.896, 22.024], [2.384, 0.388, 17.113], [1.231, 0.985, 25.214], [9.143, 9.738, 24.111], [1.083, 9.755, 21.928], [3.473, 4.422, 19.892], [10.255, 0.986, 23.826], [4.92, 2.822, 20.139], [7.725, 7.985, 23.626], [0.922, 4.327, 19.699], [2.526, 9.737, 25.584], [9.037, 0.928, 20.044], [7.777, 6.24, 25.586], [2.616, 5.579, 16.128], [1.717, 8.772, 19.772], [7.458, 4.439, 21.441], [6.028, 4.471, 19.806], [6.351, 2.575, 21.54], [2.081, 5.042, 18.03], [2.171, 4.548, 21.505], [3.892, 6.241, 24.112], [6.478, 0.988, 25.214], [5.334, 9.738, 25.638], [7.773, 2.737, 25.583], [2.026, 8.213, 17.838], [10.363, 9.748, 20.357], [10.586, 6.236, 25.636], [2.475, 4.488, 23.628], [6.229, 6.068, 21.597], [9.142, 2.735, 24.112], [9.142, 6.236, 24.111], [5.332, 2.741, 25.64], [3.437, 1.4, 19.673], [3.68, 2.733, 21.932], [8.833, 9.84, 21.981], [10.253, 4.484, 23.828], [8.878, 2.643, 21.962], [3.892, 2.74, 24.111], [7.725, 0.987, 23.627], [1.087, 2.782, 21.731], [6.477, 4.489, 25.215], [10.18, 2.66, 20.266], [7.723, 4.489, 23.628], [8.895, 6.017, 21.83], [2.475, 0.99, 23.626], [10.254, 7.987, 23.824], [2.544, 8.152, 21.5], [1.098, 0.969, 19.976], [3.588, 6.16, 21.887], [7.647, 0.977, 21.489], [5.259, 4.95, 16.708], [5.004, 7.99, 23.825], [10.585, 9.735, 25.638], [2.422, 0.988, 21.559], [4.769, 7.52, 16.012], [4.766, 6.08, 20.093], [4.421, 8.123, 20.52], [5.879, 8.027, 13.24], [7.455, 7.942, 21.354], [9.71, 10.613, 16.784], [1.823, 9.841, 13.463], [0.169, 7.831, 13.781], [5.416, 9.064, 19.082], [9.076, 5.196, 16.782], [3.324, 6.604, 18.52], [8.413, 8.139, 13.836], [1.161, 6.357, 21.285], [6.169, 1.878, 18.864], [6.326, 10.042, 20.484], [4.343, 5.912, 15.65], [10.702, 4.526, 16.961], [2.866, 7.454, 13.853], [10.327, 1.86, 12.677], [4.803, 5.529, 13.81], [8.728, 9.395, 16.14], [9.438, 8.002, 20.051], [2.805, 3.11, 17.635], [7.856, 3.88, 16.276], [2.059, 1.603, 18.24], [4.316, 7.593, 12.662], [6.373, 10.031, 17.793], [1.576, 3.548, 11.892], [8.903, 4.229, 20.008], [8.65, 6.002, 18.28], [8.41, 1.147, 17.529], [5.976, 3.385, 14.38]]}, "run_times": ["melt and quench of 2 cells with the learned potential PET-MAD, 64 runs (173 atoms): 2,351 to 5,609 s each on 4 vCPUs (AMD EPYC, Intel Xeon).", "r²SCAN relaxation, 127 runs (173 atoms): 161 to 933 s each on 16 vCPUs (AMD EPYC, Intel Xeon).", "HSE06 single point, 4 runs (173 atoms): 524 to 1,061 s each on 16 vCPUs (AMD EPYC, Intel Xeon)."]}